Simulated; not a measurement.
{"formula": "CuAlSe2", "space_group": "I-42d", "property": "point defect", "of": {"defect": "interstitial H"}, "method": {"name": "DD-RSH-CAM supercell at one k-point, with the atoms held where r²SCAN left them after a search in PBEsol, and corrected for its size", "program": "VASP 6.6.1, with our DFT code for the band gap and the permittivities, and pydefect 0.10.1 for the correction", "known_error": "Hydrogen's levels were 0.13 eV from measured ones on average in eight semiconductors."}, "notes": ["Charges from +1 to −1 were calculated, in a supercell of 48 atoms whose images lie 10.4 Å apart. There, at one k-point, VASP relaxed eleven defect structures with PBEsol, and then, with r²SCAN, the best at each charge that the defect held. A relaxation stops, often at its first step in the second functional, once it is predicted to gain under 4 meV more in the first or 8 meV in the second, and that gain is counted. One that runs out of steps may have up to 50 meV left. The size correction (after Kumagai and Oba) uses a static permittivity of 8.8 to 9.0 by axis.", "Only a few of its possible places were calculated, so a lower one may have been missed. Only the nearest neighbours are listed, so longer bonds may be left out.", "The remaining notes are on the crystal's structure and ground state.", "r²SCAN puts Cu's and Ag's filled d levels too high, so such a compound's gap is typically 0.6 to 1.1 eV too narrow, and can close."], "caution": "Some of these results are doubtful; see the notes after them.", "structure": {"cell": {"a": 5.595, "c": 11.046}, "sites": [["Cu", "4a", 0, 0, 0], ["Al", "4b", 0, 0, 0.5], ["Se", "8d", 0.2526, 0.25, 0.125]], "relaxed_in": "r²SCAN", "starting_structure": "a measured one from the Crystallography Open Database"}, "values": {"host_band_gap_eV": 3.04, "stable_charges": [1, -1], "further_charges_may_be_stable": true, "transition_levels": [{"charges": "+1/-1", "above_valence_band_eV": 1.39, "below_conduction_band_eV": 1.65}]}, "ground_state": {"method": "r²SCAN", "program": "our DFT code", "energy_above_hull_meV_per_atom": 0, "magnetic_order": "none"}, "notes_on_the_results": {"notes": ["VASP then ran DD-RSH-CAM on four of the defect's structures and on the perfect cell, with the atoms held. Those are the states that were stable in r²SCAN or might become so, and the hybrid hasn't tested any other charge. The valence-band top is the perfect cell's highest level, moved by r²SCAN's step from its k-point to the true top, and the gap of 3.0 eV is DD-RSH-CAM's by our DFT code. DD-RSH-CAM's share of exact exchange falls from 100% at short range to 14% at long range, which is the inverse of the crystal's electronic permittivity, and is half way between at 0.4 Å. In our tests DD-RSH-CAM gives Cu₂O its measured gap, but makes those of CuCl, CuBr and CuI 0.5 to 0.8 eV too wide.", "As the Fermi level rises through the gap, the defect's charge goes from +1 to −1. (+1/−1) lies 1.39 eV above the valence-band top and 1.65 eV below the conduction-band bottom. It takes more than one electron at once, but there the charge 0 lies 0.03 eV higher, so near that a negative U isn't shown.", "Counting from the valence-band top, the study from r²SCAN's energies, in HSE06's gap of 2.3 eV, has (+1/−1) at 0.94 eV. That puts (+1/−1) 1.34 eV below HSE06's conduction-band bottom.", "At a charge of +1, it has 1 Se at 1.56 Å and 1 Cu at 1.78 Å. At a charge of −1, it has 2 Al at 1.74 Å.", "At a charge of +1, DD-RSH-CAM leaves a force of 1.1 eV/Å, net of any in the perfect cell, on an atom, so that state might gain up to some tenths of an eV by relaxing."]}, "run_times": {"this_property": ["Our DFT code, r²SCAN DFPT permittivity and Born charges with their ground state (8 atoms, 5×5×5 k-mesh, 6×6×6 k-mesh for the field's response in a reduced basis): 66 s on 16 vCPUs (AMD EPYC).", "Our DFT code, RPA@r²SCAN dielectric matrix at one q-point with its ground state (8 atoms, 4 k-points, 721 empty bands, 150 eV screening cutoff): 11 s on 16 vCPUs (AMD EPYC).", "Our DFT code, DD-RSH-CAM single point (8 atoms, 75 k-points): 20 s on 16 vCPUs (AMD EPYC).", "Our DFT code, DD-RSH-CAM's screened stand-in single point with band energies (8 atoms, 75 k-points, bands at 1 k-point): 27 s on 16 vCPUs (AMD EPYC).", "Our DFT code, r²SCAN single point (8 atoms, 75 k-points): 9 s on 4 vCPUs (Intel Xeon).", "Our DFT code, HSE06 single point with band energies (8 atoms, 75 k-points, bands at 1 k-point): 74 s on 16 vCPUs (Intel Xeon).", "Our DFT code, r²SCAN single point with band energies (8 atoms, 147 k-points, bands at 4 k-points): 14 s on 4 vCPUs (Intel Xeon).", "Our DFT code, r²SCAN DFPT Γ-point phonons, permittivity and Born charges with their ground state (8 atoms, 5×5×5 k-mesh, 6×6×6 k-mesh for the field's response in a reduced basis): 4.8 min on 16 vCPUs (Intel Xeon).", "pydefect, finite-size charge corrections, 16 runs: 2 to 4 s each on 4 vCPUs, summing to 36 s.", "Its runs, timed or not, include those on the perfect crystal, and the semilocal search for the defect's structures."]}}